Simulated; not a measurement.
{"formula": "TaNbVRu", "space_group": "F-43m", "property": "orbital make-up of the electronic states", "method": {"name": "r²SCAN, with Löwdin's projections of the states", "program": "our DFT code", "known_error": "In our tests on 61 crystals, our DFT code and VASP agreed within 0.05 eV on a centre and 1 point on a share nine times in ten, but another choice of orbitals often changes a share by 10 to 60% of itself, and typically moves a centre by 0.1 eV, or by 0.3 for an early metal's d and 0.7 for a metal's p."}, "notes": ["Our DFT code projects the states on free atoms' orbitals, made orthogonal by Löwdin's method, and our own script averages over energy, so counts and shares are approximate.", "A shell's centre is the mean energy of the middle 80% of its filled states, over all its element's atoms, and its marks are the means around their 10% and 90% points. Its count includes its share of the bonds, so a formally empty shell has one too.", "Energies are from the Fermi level, and states are counted down to −12 eV, or −17 for Ta 5d, Nb 4d and V 3d. A shell may have gaps between its marks, so its centre is a mean and needn't be a level. Weight in a distant band can pull a mark far out, and the centre too.", "Densities of states are of both spins, and are converged to about 5%, except beside narrow peaks and in dips. Those at the Fermi level are averaged over about 0.1 eV, so beside a steep edge they take in its tail.", "The rest of the states lies in shells that aren't named, such as most elements' outer s, or in no orbital, as between the atoms. Most metals' empty p shells aren't projected on, so their neighbours' counts and shares take in part of that weight.", "These states are calculated without spin–orbit coupling, which would split Ta 5d.", "The remaining notes are on the crystal's structure and ground state.", "r²SCAN can give a metal moments that are too large, or that the real one lacks, and can choose the wrong order."], "structure": {"cell": {"a": 6.301}, "sites": [["Ta", "4a", 0, 0, 0], ["Nb", "4b", 0.5, 0.5, 0.5], ["V", "4c", 0.25, 0.25, 0.25], ["Ru", "4d", 0.75, 0.75, 0.75]], "relaxed_in": "r²SCAN", "starting_structure": "a calculated one from the Alexandria database"}, "values": {"filled_shells": {"Ta 5d": {"electrons_per_atom": 3.9, "centre_eV": -2.46, "lower_mark_eV": -4.3, "upper_mark_eV": -0.6}, "Nb 4d": {"electrons_per_atom": 4.2, "centre_eV": -2.48, "lower_mark_eV": -4.6, "upper_mark_eV": -0.6}, "V 3d": {"electrons_per_atom": 4.0, "centre_eV": -1.37, "lower_mark_eV": -3.7, "upper_mark_eV": -0.3}, "Ru 4d": {"electrons_per_atom": 7.2, "centre_eV": -3.23, "lower_mark_eV": -4.5, "upper_mark_eV": -1.3}}, "states_at_the_fermi_level_per_eV_per_atom": 0.47, "mean_states_per_eV_per_atom_in_ranges_from_the_fermi_level": {"−1.5 to 0 eV": 1.14, "−0.3 to 0 eV": 0.75, "0 to 0.3 eV": 0.41, "0 to 1.5 eV": 0.84}, "shares_at_the_fermi_level_percent": {"V 3d": 39, "Nb 4d": 17, "Ta 5d": 17, "Ru 4d": 11, "the rest": 15}, "states_at_the_fermi_level_per_eV_per_atom_of_its_element": {"Ta 5d": 0.31, "Nb 4d": 0.33, "V 3d": 0.75, "Ru 4d": 0.21}}, "ground_state": {"method": "r²SCAN", "program": "our DFT code", "energy_above_hull_meV_per_atom": 39, "magnetic_order": "ferromagnetic"}, "notes_on_the_results": {"notes": ["Within 1.5 eV of the Fermi level the density of states, per eV and atom and averaged over about 0.1 eV, is highest (1.93) at +1.45 eV. Within 1.5 eV of the Fermi level it is lowest (0.38) at +0.30 eV."]}, "run_times": {"this_property": ["Our DFT code, r²SCAN single point with density of states (4 atoms, 10×10×10 k-mesh, 18×18×18 k-mesh for the density of states, spin-polarised): 47 s on 4 vCPUs (AMD EPYC)."]}}